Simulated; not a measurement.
{"formula": "Sc4RhIr2Ga", "space_group": "R-3m", "property": "relaxed structure and formation energy", "method": {"name": "r²SCAN", "program": "dft", "known_error": "On alloys and other crystals with few anions or none in our tests, it missed measured formation enthalpies by 0.05 eV per atom and volumes by 1.5% on average. Its competing phases and elements may have used any of our builds. Put on one zero, their energies agreed within 0.13 meV per atom in nine of ten, but about one magnetic run in fifty ended in another state."}, "notes": ["A learned potential took the relaxation's first steps, and DFT finished it. No distortion of lower symmetry was looked for, except any that an order of spins or orbitals brings, so the crystal may be unstable against one.", "The values with spin–orbit coupling rest on a further run, with no atom moved. All the others leave it out.", "The hull is built from a list of measured and predicted phases of these elements, in the same method. Most of those were relaxed by a learned potential and then loosely by DFT, which in a few left the potential's cell as it was.", "In our tests the cohesive energies of 22 transition metals missed by 0.4 eV per atom on average, and a compound carries its elements' errors in proportion.", "The states at the Fermi level are averaged over about 0.1 eV.", "A label such as Sc1 counts that element's sites, in the structure's order.", "The formation energy is relative to hcp Sc (ferromagnetic in r²SCAN, unlike the real metal; the moments lower that metal by about 40 meV per Sc atom), fcc Rh, fcc Ir and α-Ga.", "Our list of phases has no other structure of this formula, so none was compared."], "structure": {"cell": {"a": 4.58, "c": 22.539}, "sites": [["Sc", "6c", 0, 0, 0.1225], ["Sc", "6c", 0, 0, 0.373], ["Rh", "3a", 0, 0, 0], ["Ir", "6c", 0, 0, 0.2493], ["Ga", "3b", 0, 0, 0.5]], "relaxed_in": "r²SCAN", "before_relaxation": {"source": "a calculated one from the Alexandria database", "space_group": "R-3m", "cell": {"a": 4.603, "c": 22.699}, "sites": [["Sc", "6c", 0, 0, 0.1224], ["Sc", "6c", 0, 0, 0.373], ["Rh", "3a", 0, 0, 0], ["Ir", "6c", 0, 0, 0.2492], ["Ga", "3b", 0, 0, 0.5]]}}, "values": {"formation_energy_eV_per_atom": -0.986, "energy_above_hull_meV_per_atom": 21, "cohesive_energy_eV_per_atom": 5.82, "band_gap_eV": 0.0, "states_at_fermi_level_per_eV_per_atom": 0.37, "unenhanced_sommerfeld_coefficient_mJ_per_K2_per_mol_of_atoms": 0.88, "density_g_per_cm3": 8.96, "volume_Å3_per_atom": 17.06, "magnetic_order": "none", "formation_energy_with_spin_orbit_eV_per_atom": -0.978, "band_gap_with_spin_orbit_eV": 0.0, "states_at_fermi_level_with_spin_orbit_per_eV_per_atom": 0.37, "dimensions_of_bonding": 3, "is_polar": false, "nearest_neighbours_Å": {"Sc–Rh": 2.76, "Sc–Ir": 2.78, "Sc–Ga": 2.83}, "neighbours": {"Sc1": "1 Rh at 2.76 Å, 4 Ir (3 at 2.78 and 1 at 2.86 Å), 3 Ga at 2.83 Å and 6 Sc (3 at 3.24 and 3 at 3.31 Å)", "Sc2": "4 Ir (1 at 2.79 and 3 at 2.83 Å), 3 Rh at 2.79 Å, 1 Ga at 2.86 Å and 6 Sc (3 at 3.19 and 3 at 3.24 Å)", "Rh": "8 Sc (2 at 2.76 and 6 at 2.79 Å) and 6 Ir at 3.25 Å", "Ir": "8 Sc at 2.78 to 2.86 Å, 3 Ga at 3.23 Å and 3 Rh at 3.25 Å", "Ga": "8 Sc (6 at 2.83 and 2 at 2.86 Å) and 6 Ir at 3.23 Å"}, "lowest_mixture_of_other_formulas": [{"formula": "Sc2RhIr", "space_group": "Fm-3m", "share_of_atoms": 0.5, "formation_energy_eV_per_atom": -1.112, "structure_is_from": "the Materials Project"}, {"formula": "ScGa", "space_group": "Cmcm", "share_of_atoms": 0.25, "formation_energy_eV_per_atom": -0.683, "structure_is_from": "the Materials Project"}, {"formula": "ScIr", "space_group": "Pm-3m", "share_of_atoms": 0.25, "formation_energy_eV_per_atom": -1.122, "structure_is_from": "the Materials Project"}], "energy_above_that_mixture_meV_per_atom": 21}, "notes_on_the_results": {"notes": ["No lower state came from starting with parallel or opposed spins."]}, "run_times": {"relaxation_and_ground_state": ["The learned potential PET-MAD, first guess at the structure, which DFT may not use (8 atoms): 11 s on 4 vCPUs (AMD EPYC).", "r²SCAN single point, 7 runs: from 8 s (8 atoms, 256 k-points, light settings) to 29 s (16 atoms, 128 k-points, spin-polarised, light settings) on 4 vCPUs (AMD EPYC), summing to 1.8 min.", "r²SCAN single point, 2 runs (16 atoms, 128 k-points, spin-polarised, light settings): 13 to 14 s each on 16 vCPUs (AMD EPYC).", "r²SCAN relaxation (8 atoms, 256 k-points, 4 steps): 13 s on 4 vCPUs (AMD EPYC).", "r²SCAN single point with band energies (8 atoms, 392 k-points, bands at 154 k-points): 23 s on 4 vCPUs (AMD EPYC).", "r²SCAN single point with density of states (8 atoms, 196 k-points, 1,568-point k-mesh for the density of states): 13 s on 4 vCPUs (AMD EPYC).", "r²SCAN+SOC single point with density of states (8 atoms, 196 k-points, 1,568-point k-mesh for the density of states): 19 s on 16 vCPUs (AMD EPYC).", "Together these used 23 vCPU-minutes."]}}